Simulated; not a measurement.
{"formula": "Ti2Pd8P", "space_group": "Immm", "property": "relaxed structure and formation energy", "method": {"name": "r²SCAN", "program": "dft", "known_error": "On alloys and other crystals with few anions or none in our tests, it missed measured formation enthalpies by 0.05 eV per atom and volumes by 1.5% on average. Its competing phases and elements may have used any of our builds. Put on one zero, their energies agreed within 0.13 meV per atom in nine of ten, but about one magnetic run in fifty ended in another state."}, "notes": ["A learned potential took the relaxation's first steps, and DFT finished it. No distortion of lower symmetry was looked for, except any that an order of spins or orbitals brings, so the crystal may be unstable against one.", "The hull is built from a list of measured and predicted phases of these elements, in the same method. Most of those were relaxed by a learned potential and then loosely by DFT, which in a few left the potential's cell as it was.", "In our tests the cohesive energies of 22 transition metals missed by 0.4 eV per atom on average, and a compound carries its elements' errors in proportion.", "The states at the Fermi level are averaged over about 0.1 eV.", "A label such as Pd1 counts that element's sites, in the structure's order.", "Our list of phases has no other structure of this formula, so none was compared."], "values": {"formation_energy_eV_per_atom": -0.592, "energy_above_hull_meV_per_atom": 41, "cohesive_energy_eV_per_atom": 4.73, "band_gap_eV": 0.0, "states_at_fermi_level_per_eV_per_atom": 0.31, "unenhanced_sommerfeld_coefficient_mJ_per_K2_per_mol_of_atoms": 0.72, "density_g_per_cm3": 9.85, "volume_Å3_per_atom": 15.0, "magnetic_order": "none", "dimensions_of_bonding": 3, "is_polar": false, "nearest_neighbours_Å": {"Pd–P": 2.26, "Pd–Pd": 2.68, "Ti–Pd": 2.72}, "neighbours": {"Ti": "12 Pd at 2.72 to 2.88 Å [anticuboctahedron]", "Pd1": "2 P at 2.63 Å, 8 Pd at 2.77 to 2.91 Å and 2 Ti at 2.88 Å", "Pd2": "8 Pd (2 at 2.70, 4 at 2.77 and 2 at 2.91 Å) and 4 Ti (2 at 2.73 and 2 at 2.77 Å) [anticuboctahedron]", "Pd3": "1 P at 2.26 Å, 7 Pd at 2.68 to 2.86 Å and 3 Ti (2 at 2.72 and 1 at 2.77 Å)", "P": "8 Pd (4 at 2.26 and 4 at 2.63 Å) [PPd₈ cube]"}, "shortest_distances_of_other_pairs_Å": {"Ti–Ti": 3.9}, "lowest_mixture_of_other_formulas": [{"formula": "TiPd3", "space_group": "P6_3/mmc", "share_of_atoms": 0.667, "formation_energy_eV_per_atom": -0.658, "structure_is_from": "the Materials Project"}, {"formula": "Pd3P", "space_group": "Pnma", "share_of_atoms": 0.303, "formation_energy_eV_per_atom": -0.509, "structure_is_from": "the Materials Project"}, {"formula": "TiP", "space_group": "P6_3/mmc", "share_of_atoms": 0.03, "formation_energy_eV_per_atom": -1.314, "structure_is_from": "the Materials Project"}], "energy_above_that_mixture_meV_per_atom": 41}, "structure": {"cell": {"a": 4.467, "b": 5.548, "c": 13.313}, "sites": [["Ti", "4i", 0, 0, 0.1899], ["Pd", "4g", 0, 0.2505, 0], ["Pd", "4j", 0.5, 0, 0.3078], ["Pd", "8l", 0, 0.2581, 0.3683], ["P", "2c", 0.5, 0.5, 0]], "relaxed_in": "r²SCAN", "before_relaxation": {"source": "a calculated one from the Alexandria database", "space_group": "Immm", "cell": {"a": 4.5, "b": 5.59, "c": 13.423}, "sites": [["Ti", "4i", 0, 0, 0.1899], ["Pd", "4g", 0, 0.2504, 0], ["Pd", "4j", 0.5, 0, 0.3079], ["Pd", "8l", 0, 0.2582, 0.3681], ["P", "2c", 0.5, 0.5, 0]]}}, "notes_on_the_results": {"notes": ["The formation energy is relative to ω-Ti (lower in r²SCAN than its usual form), fcc Pd (ferromagnetic in r²SCAN, unlike the real metal; the moments lower that metal by about 10 meV per Pd atom) and black P (measured enthalpies usually start from red P or else from white P, which lies higher).", "No lower state came from starting with parallel or opposed spins."]}, "run_times": {"relaxation_and_ground_state": ["The learned potential PET-MAD, first guess at the structure, which DFT may not use (11 atoms): 12 s on 4 vCPUs (Intel Xeon).", "r²SCAN single point, 9 runs (11 atoms): from 6 s (200 k-points, light settings) to 37 s (200 k-points, spin-polarised, light settings) on 4 vCPUs, summing to 2.3 min.", "r²SCAN single point, 4 runs (22 atoms, spin-polarised, light settings): from 10 s (100 k-points) to 34 s (120 k-points) on 16 vCPUs, summing to 71 s.", "r²SCAN relaxation (11 atoms, 240 k-points, 5 steps): 7 s on 16 vCPUs (AMD EPYC).", "r²SCAN single point with band energies (11 atoms, 320 k-points, bands at 233 k-points): 23 s on 16 vCPUs (Intel Xeon).", "Together these used 37 vCPU-minutes."]}}